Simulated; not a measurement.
{"subject": "Diffusion of one Mn adatom on bare InAs(110)", "series": ["Adatoms on bare InAs(110), in which the adatom changes", "Mn adatoms on bare faces of compounds and semiconductors, in which the substrate changes"], "substrate": "The cell has In₃₀As₃₀ and one adatom, in 12.90 × 12.16 Å at 90°, and is 24.6 Å high. The slab was cut from the bulk crystal, with 5 atomic layers and a bare, relaxed back. The lowest 2 are held. Its lattice constants are r²SCAN+rVV10's. The clean slab was relaxed in each semilocal method, also from one random shake, which found nothing lower by over 0.02 eV.", "method": {"r²SCAN+rVV10": "Plane-wave PAW in the DFT code, with a cutoff of 510 eV (the middle of a smooth one), 2 × 2 k-points shifted off Γ, Gaussian smearing of 0.01 eV extrapolated to zero, and a dipole correction. Spin is collinear, with a free moment. Each site and saddle is converged to 0.03 eV/Å on DFT's own forces, and each saddle's DFT curvature along its path is negative or nearly zero, unless a doubt says otherwise. Forces had an SCF tolerance of 1e-6 eV an atom, which is looser than the default. Each energy had the default, and the program's search for lower electronic states.", "rev-vdW-DF2": "Converged in the same way in the same cell, with a cutoff of 420 eV. Its points began at r²SCAN+rVV10's, and it had no search of its own for other sites or paths.", "PBEsol": "Converged in the same way in the same cell, with a cutoff of 420 eV. Its points began at r²SCAN+rVV10's, and it had no search of its own for other sites or paths.", "HSE06+D3(BJ)": "Single points on r²SCAN+rVV10's structures, at 420 eV, with the search for lower electronic states. D3 has its published weights, under which its coefficients can jump along a path, so the barriers are HSE06's without it. Only each route's highest saddle was repeated.", "search": "The learned potential PET-OMat-S v1.0.0, corrected to this case's 256 r²SCAN+rVV10 points, proposed the structures. From 16 unlike places it found 3 sites and traced 5 paths between sites. Exchange with the surface's atoms isn't covered. Every energy here is DFT's, but which sites a saddle joins, and the stability of each point in other directions, rest on that corrected potential. Further rounds let routes stop at minima beneath the surface that lie above the lowest site, but DFT converged no lower route, so the sites and routes are the earlier rounds'.", "left_out": "The energies have no zero-point or thermal part, and no spin–orbit coupling. The cell is neutral, and the surface has no defects but those named."}, "known_errors": ["Against 87 measured barriers on flat faces, mostly of metals, r²SCAN+rVV10's median error is 26% (0.08 eV), more often too high than too low, which misses our mark of 20%. Between cases that share an adatom or a substrate and differ by over 0.1 eV, it has the right order in 169 of 186 pairs, with a mean error of 47% of the mean difference. The measurements have errors too, and those of different laboratories sometimes differ severalfold. Only 9 of them aren't on metals (Ge(001), Si(001), TiO2(110), graphene), and there the median error is 31% (0.09 eV), or 26% in PBEsol.", "Against 26 measured adsorption energies of metal atoms, nearly all on metals, r²SCAN+rVV10's median error is 26% (0.53 eV; always guessing the measured median gives 15%), and it binds too strongly in 21. That misses our mark of 10%.", "A harder search from other starts, begun on another potential, was made for 19 random cases of this sort (4 slower ones, on the less symmetric faces above all, had not ended, and may do worse). It changed 1 of 18 barriers by over 0.03 eV (+0.12 eV), and 3 more had a value in only one of the searches. Rearranged structures are only met by chance, and it met one over 0.1 eV below the usual search's lowest in 4 of those cases. In one its lowest site was 0.1 eV (3%) lower.", "Thicker or wider slabs of this sort weren't tried with an adatom."], "meanings": "An adsorption energy is from the clean slab and the free atom, and is negative where the atom binds. A barrier for hopping is the highest saddle on the lowest route that was found from the adatom's lowest site to a copy of it, less that site's energy. A structure counts as rearranged, and not as a site, if an atom of the slab has left its place, or if the adatom lies over 2 Å below where it would touch the slab from above (by covalent radii).", "doubts": ["Some of these results are doubtful; see the notes after them."], "energies_eV": {"barrier for hopping, in the easiest direction": {"r²SCAN+rVV10": 0.421, "rev-vdW-DF2": 0.398, "PBEsol": 0.427, "HSE06": 0.434}, "barrier for hopping, in any other direction": {"r²SCAN+rVV10": 1.099, "rev-vdW-DF2": 1.15, "PBEsol": 1.263, "HSE06": 1.002}, "adsorption energy": {"r²SCAN+rVV10": -2.363, "rev-vdW-DF2": -2.244, "PBEsol": -2.659, "HSE06+D3(BJ)": -2.077}, "adsorption energy in the rearranged structure": {"r²SCAN+rVV10": -2.794}}, "agreement_between_methods": ["The barrier for hopping spans 0.036 eV among these 4 methods, or 9% of their mean size.", "The adsorption energy spans 0.582 eV among these 4 methods, or 25% of their mean size.", "They agree on the sign of each energy that more than one of them gives."], "routes_in_r²SCAN+rVV10": {"barrier for hopping, in the easiest direction": "The route runs along the [1-10] chains. On the corrected potential the route has 2 moves, of 2.7 and 2.7 Å, and advances by (4.3, 0.0) Å.", "barrier for hopping, in any other direction": "The route runs across the [1-10] chains. On the corrected potential the route has 2 moves, of 4.5 and 2.3 Å, and advances by (0.0, 6.1) Å."}, "sites_and_saddles_in_r²SCAN+rVV10": {"lowest site": {"nearest_neighbours_A": "2 As at 2.69, 1 In at 2.71, 1 As at 2.78", "height_over_the_clean_slab's_outermost_atom_A": 0.13, "most_displaced_atom_of_the_slab": "In, by 0.87 Å", "adatom's_Bader_charge_e": 0.77, "adatom's_Hirshfeld_moment_muB": 4.59, "cell's_moment_muB": 5.0, "highest_filled_and_lowest_empty_level_at_the_sampled_k_points_from_the_vacuum_eV": {"r²SCAN+rVV10": [-4.69, -3.73], "HSE06+D3(BJ)": [-4.76, -3.56]}, "atoms_around_the_adatom_A": "Mn 0.00 0.00 0.00; As -2.06 -1.71 -0.23; As 2.06 -1.71 -0.23; In 0.00 2.71 -0.07; As 0.00 1.22 -2.50; In 0.00 -3.15 -0.96; In -2.10 -0.37 -2.59; In 2.11 -0.37 -2.59"}, "saddle of the hop in the easiest direction": {"energy_over_the_lowest_site_eV": 0.421, "nearest_neighbours_A": "1 As at 2.59, 1 In at 2.61, 1 As at 2.68, 1 In at 2.99", "height_over_the_clean_slab's_outermost_atom_A": -0.04, "most_displaced_atom_of_the_slab": "In, by 1.01 Å, with its neighbours 1 As at 2.61, 1 Mn at 2.61, 1 As at 2.80 Å", "adatom's_Bader_charge_e": 0.78, "adatom's_Hirshfeld_moment_muB": 4.59, "cell's_moment_muB": 5.0, "highest_filled_and_lowest_empty_level_at_the_sampled_k_points_from_the_vacuum_eV": {"r²SCAN+rVV10": [-4.6, -3.73], "HSE06+D3(BJ)": [-4.67, -3.54]}, "adatom's_rough_share_of_the_motion_along_the_path": 0.56, "atoms_around_the_adatom_A": "Mn 0.00 0.00 0.00; As -0.77 -2.47 -0.15; In 1.70 1.97 0.21; As 1.32 0.40 -2.30; In -0.76 -1.25 -2.60; As -0.69 3.41 0.09; In -2.87 2.26 -0.66; As -2.93 0.28 -2.39; In 1.45 -3.79 -0.71"}, "saddle of the hop in another direction": {"energy_over_the_lowest_site_eV": 1.099, "nearest_neighbours_A": "1 As at 2.54, 1 In at 2.69", "height_over_the_clean_slab's_outermost_atom_A": 1.89, "most_displaced_atom_of_the_slab": "In, by 0.56 Å", "adatom's_Bader_charge_e": 0.48, "adatom's_Hirshfeld_moment_muB": 5.14, "cell's_moment_muB": 5.0, "highest_filled_and_lowest_empty_level_at_the_sampled_k_points_from_the_vacuum_eV": {"r²SCAN+rVV10": [-4.62, -3.51], "HSE06+D3(BJ)": [-4.66, -3.27]}, "adatom's_rough_share_of_the_motion_along_the_path": 0.87, "atoms_around_the_adatom_A": "Mn 0.00 0.00 0.00; As 1.39 0.65 -2.03; In -0.84 -1.03 -2.34; As -2.83 0.69 -1.89; In 3.63 -0.56 -2.60; In 1.39 2.07 -4.26"}, "other site 1": {"energy_over_the_lowest_site_eV": 0.305, "nearest_neighbours_A": "1 As at 2.67, 2 In at 2.73, 2 As at 2.84, 1 As at 2.90, 1 In at 2.92", "height_over_the_clean_slab's_outermost_atom_A": -0.55, "most_displaced_atom_of_the_slab": "In, by 0.70 Å", "adatom's_Bader_charge_e": 0.8, "adatom's_Hirshfeld_moment_muB": 4.09, "cell's_moment_muB": 3.0, "highest_filled_and_lowest_empty_level_at_the_sampled_k_points_from_the_vacuum_eV": {"r²SCAN+rVV10": [-4.66, -3.91]}, "atoms_around_the_adatom_A": "Mn 0.00 0.00 0.00; As 0.00 2.61 0.55; In -2.38 1.28 0.38; In 2.38 1.28 0.38; As 2.09 -0.30 -1.89; As -2.09 -0.30 -1.89; As 0.00 -2.88 0.37; In 0.00 -1.97 -2.15"}, "rearranged structure": {"energy_over_the_lowest_site_eV": -0.43, "nearest_neighbours_A": "2 As at 2.51, 1 As at 2.55, 1 In at 3.04", "height_over_the_clean_slab's_outermost_atom_A": -0.68, "most_displaced_atom_of_the_slab": "In, by 3.05 Å, with its neighbours 1 As at 3.03, 1 As at 3.04, 1 Mn at 3.04, 1 As at 3.13 Å", "adatom's_Bader_charge_e": 0.86, "adatom's_Hirshfeld_moment_muB": 4.46, "cell's_moment_muB": 5.0, "highest_filled_and_lowest_empty_level_at_the_sampled_k_points_from_the_vacuum_eV": {"r²SCAN+rVV10": [-4.89, -3.71]}, "atoms_around_the_adatom_A": "Mn 0.00 0.00 0.00; As -2.08 1.22 0.71; As 2.08 1.22 0.71; As 0.00 -1.90 -1.69; In 0.00 -2.74 1.33; In -2.15 2.48 -1.58; In 2.15 2.48 -1.58; In 0.00 -0.41 -3.88"}}, "clean_surface": {"band_edges_on_a_Γ_centred_2x2_mesh_from_the_vacuum_eV": {"r²SCAN+rVV10": [-5.1, -4.14], "HSE06+D3(BJ)": [-5.23, -3.97]}, "the_same_at_the_k_points_of_the_adatom's_runs,_which_can_miss_the_edges": {"r²SCAN+rVV10": [-5.4, -3.71], "HSE06+D3(BJ)": [-5.54, -3.54]}}, "free_atom": {"moment_muB": {"r²SCAN+rVV10": 5.0, "rev-vdW-DF2": 5.0, "PBEsol": 5.0, "HSE06+D3(BJ)": 5.0}}, "notes_on_the_results": {"doubts": ["The search in r²SCAN+rVV10 ended with a site or path that DFT hadn't converged and that might change a barrier.", "r²SCAN+rVV10 converged on a lower minimum than the one given, which the search's last paths don't include, so it may have missed a lower site.", "The search met a structure in which the atom has gone beneath the surface, or displaced or reacted with its atoms, and which is 0.43 eV lower in r²SCAN+rVV10. So any barriers are those of a metastable adatom, and the barrier to that structure, which wasn't calculated, may be lower.", "In r²SCAN+rVV10 a path between sites that is lower than the hop leads down into a rearranged structure, on the corrected potential. It wasn't counted as a hop, so the atom may well sink or react before it hops, and no rates are given."]}, "run_times": ["r²SCAN+rVV10 relaxation of a clean slab (60 atoms): 108 s on 16 vCPUs (AMD EPYC).", "search for sites and paths on the learned potential PET-OMat-S v1.0.0 (61 atoms): 271 s on 8 vCPUs (AMD EPYC).", "r²SCAN+rVV10 single points that steer the search in the DFT code, 32 runs (61 atoms): 173 to 801 s each on 16 vCPUs (AMD EPYC, AMD EPYC 9755, Intel Xeon, Intel Xeon 6975P-C, Intel Xeon Platinum 8259CL, Intel Xeon Platinum 8375C, Intel Xeon Platinum 8488C).", "search for sites and paths on the learned potential PET-OMat-S v1.0.0, corrected to the DFT points so far, 23 runs (61 atoms): 235 to 1,237 s each on 8 vCPUs (AMD EPYC, Intel Xeon).", "r²SCAN+rVV10 points that settle a minimum, and its search for lower states, in the DFT code, 6 runs (61 atoms): 414 to 2,631 s each on 16 vCPUs (AMD EPYC 9755, Intel Xeon).", "r²SCAN+rVV10 points that settle a saddle, and its search for lower states, in the DFT code, 19 runs (61 atoms): 504 to 4,592 s each on 16 vCPUs (AMD EPYC, AMD EPYC 9755, Intel Xeon, Intel Xeon 6975P-C, Intel Xeon Platinum 8259CL).", "r²SCAN+rVV10 single points that steer the search in the DFT code (61 atoms): 21 s on one H100.", "r²SCAN+rVV10 points that settle a saddle, and its search for lower states, in the DFT code, 5 runs (61 atoms): 43 to 252 s each on one H100.", "r²SCAN+rVV10 single point of a clean slab, with the search for lower states, in the DFT code (60 atoms): 111 s on 16 vCPUs (AMD EPYC).", "r²SCAN+rVV10 states of a free atom in the DFT code (1 atoms): 39 s on 8 vCPUs (AMD EPYC).", "r²SCAN+rVV10 single point of a clean slab, for its band edges, in the DFT code (60 atoms): 16 s on one H200.", "r²SCAN+rVV10 single points for the adatom's vibrations in the DFT code, 3 runs (61 atoms): 29 to 35 s each on one H100.", "rev-vdW-DF2 relaxation of a clean slab, 2 runs (60 atoms): 60 to 90 s each on 16 vCPUs (AMD EPYC).", "rev-vdW-DF2 single point of a clean slab, with the search for lower states, in the DFT code (60 atoms): 99 s on 16 vCPUs (AMD EPYC).", "rev-vdW-DF2 states of a free atom in the DFT code (1 atoms): 22 s on 8 vCPUs (AMD EPYC).", "rev-vdW-DF2 points that settle a minimum, and its search for lower states, in the DFT code (61 atoms): 36 s on one H100.", "rev-vdW-DF2 points that settle a saddle, and its search for lower states, in the DFT code, 3 runs (61 atoms): 32 to 41 s each on one H100.", "PBEsol relaxation of a clean slab, 2 runs (60 atoms): 11 to 75 s each on 16 vCPUs (AMD EPYC).", "PBEsol single point of a clean slab, with the search for lower states, in the DFT code (60 atoms): 97 s on 16 vCPUs (AMD EPYC).", "PBEsol states of a free atom in the DFT code (1 atoms): 10 s on 8 vCPUs (AMD EPYC).", "PBEsol points that settle a minimum, and its search for lower states, in the DFT code (61 atoms): 46 s on one H100.", "PBEsol points that settle a saddle, and its search for lower states, in the DFT code, 3 runs (61 atoms): 43 to 58 s each on one H100.", "HSE06+D3(BJ) single point of a clean slab, with the search for lower states, in the DFT code (60 atoms): 39 s on one H200.", "HSE06+D3(BJ) states of a free atom in the DFT code (1 atoms): 39 s on 8 vCPUs (Intel Xeon).", "HSE06+D3(BJ) single point of a clean slab, for its band edges, in the DFT code (60 atoms): 11 s on one H200.", "HSE06+D3(BJ) single points, with the search for lower states, in the DFT code (61 atoms): 126 s on one H100."]}